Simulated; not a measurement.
{"formula": "AgCdTeBr", "space_group": "R3m", "property": "relaxed structure and formation energy", "method": {"name": "r²SCAN+rVV10", "program": "dft"}, "notes": ["A learned potential took the relaxation's first steps, and DFT finished it. No distortion of lower symmetry was looked for, except any that an order of spins or orbitals brings, so the crystal may be unstable against one.", "The values with spin–orbit coupling rest on a further run, with no atom moved. All the others leave it out.", "The hull is built from a list of measured and predicted phases of these elements, in the same method. Most of those were relaxed by a learned potential and then loosely by DFT, which in a few left the potential's cell as it was.", "In our tests the cohesive energies of 22 transition metals missed by 0.4 eV per atom on average, and a compound carries its elements' errors in proportion.", "Our list of phases has no other structure of this formula, so none was compared.", "r²SCAN+rVV10 puts Cu's and Ag's filled d levels too high, so such a compound's gap is typically 0.6 to 1.1 eV too narrow, and can close.", "With spin–orbit coupling a gap in r²SCAN+rVV10 is usually too narrow, so it needn't be nearer the real one than the gap without."], "structure": {"cell": {"a": 4.548, "c": 21.746}, "sites": [["Ag", "3a", 0, 0, 0], ["Cd", "3a", 0, 0, 0.4977], ["Te", "3a", 0, 0, 0.1247], ["Br", "3a", 0, 0, 0.6235]], "relaxed_in": "r²SCAN+rVV10", "before_relaxation": {"source": "a calculated one from the Alexandria database", "space_group": "R3m", "cell": {"a": 4.614, "c": 22.223}, "sites": [["Ag", "3a", 0, 0, 0], ["Cd", "3a", 0, 0, 0.4959], ["Te", "3a", 0, 0, 0.1229], ["Br", "3a", 0, 0, 0.6212]]}}, "values": {"formation_energy_eV_per_atom": -0.441, "energy_above_hull_meV_per_atom": 112, "cohesive_energy_eV_per_atom": 2.56, "band_gap_eV": 1.17, "gap_is_direct": true, "least_direct_gap_eV": 1.17, "density_g_per_cm3": 5.47, "volume_Å3_per_atom": 32.46, "magnetic_order": "none", "formation_energy_with_spin_orbit_eV_per_atom": -0.434, "band_gap_with_spin_orbit_eV": 0.93, "least_direct_gap_with_spin_orbit_eV": 0.93, "dimensions_of_bonding": 3, "is_polar": true, "nearest_neighbours_Å": {"Ag–Te": 2.71, "Cd–Br": 2.73}, "neighbours": {"Ag": "1 Te at 2.71 Å and 3 Br at 2.79 Å [AgTeBr₃ tetrahedron]", "Cd": "1 Br at 2.73 Å and 3 Te at 2.76 Å [CdBrTe₃ tetrahedron]", "Te": "1 Ag at 2.71 Å and 3 Cd at 2.76 Å", "Br": "1 Cd at 2.73 Å and 3 Ag at 2.79 Å"}, "lowest_mixture_of_other_formulas": [{"formula": "Ag2Te", "space_group": "P2_1/c", "share_of_atoms": 0.375, "formation_energy_eV_per_atom": -0.081, "structure_is_from": "the Materials Project"}, {"formula": "CdBr2", "space_group": "P6_3mc", "share_of_atoms": 0.375, "formation_energy_eV_per_atom": -1.048, "structure_is_from": "the Materials Project"}, {"formula": "CdTe", "space_group": "F-43m", "share_of_atoms": 0.25, "formation_energy_eV_per_atom": -0.517, "structure_is_from": "the Materials Project"}], "energy_above_that_mixture_meV_per_atom": 112}, "notes_on_the_results": {"notes": ["Through its 1 Te and 3 Br, Ag shares corners with 6 Ag (Ag–Br–Ag 109°) and 6 Cd. Through its 3 Te and 1 Br, Cd shares corners with 6 Ag and 6 Cd (Cd–Te–Cd 111°).", "The formation energy is relative to fcc Ag, hcp Cd, trigonal Te and solid Br₂.", "No moments survive from a start with parallel spins.", "The band gap is direct, at Γ."], "on_the_method": {"known_error": "On compounds with a large volume per atom in our tests, it missed measured formation enthalpies by 0.06 eV per atom and volumes by 1.7% on average. Its competing phases and elements may have used any of our builds. Put on one zero, their energies agreed within 0.13 meV per atom in nine of ten, but about one magnetic run in fifty ended in another state."}}, "run_times": {"relaxation_and_ground_state": ["The learned potential PET-MAD, first guess at the structure, which DFT may not use (4 atoms): 13 s on 4 vCPUs (Intel Xeon).", "r²SCAN+rVV10 single point, 3 runs (4 atoms): from 7 s (49 k-points) to 13 s (320 k-points) on 4 vCPUs (Intel Xeon), summing to 32 s.", "r²SCAN+rVV10 relaxation (4 atoms, 108 k-points, 5 steps): 16 s on 4 vCPUs (Intel Xeon).", "r²SCAN+rVV10 single point with band energies, 2 runs (4 atoms, 108 k-points): 7 s (bands at 3 k-points) and 16 s (bands at 68 k-points) on 4 vCPUs (Intel Xeon).", "r²SCAN+rVV10+SOC single point with band energies (4 atoms, 49 k-points, bands at 7 k-points): 14 s on 4 vCPUs (Intel Xeon).", "r²SCAN+rVV10+SOC single point with band energies (4 atoms, 49 k-points, with a search for the band edges over many further k-points): 7 s on 16 vCPUs (Intel Xeon).", "Together these used 8.4 vCPU-minutes."]}}